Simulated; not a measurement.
{"formula": "Mn(O2)F4", "space_group": "P-1", "property": "band gap", "method": {"name": "HSE06, without phonons or spin–orbit coupling", "program": "dft", "known_error": "In our tests HSE06 and r²SCAN disagreed on which magnets are half-metals, as on Co₂MnSi and Co₂FeSi, and we have no test of one spin's gap against measurement."}, "notes": ["HSE06 exaggerates a metal's splitting of the spins, and can make a half-metal of one that really has no such gap, or no moments.", "The calculation keeps the crystal's symmetry, so it could miss a gap that needs orbitals or charges to order, or atoms to pair.", "The remaining notes are on the crystal's structure and ground state.", "A non-collinear magnetic order, of which none was calculated, may be lower.", "r²SCAN+rVV10 can give a metal moments that are too large, or that the real one lacks, and can choose the wrong order."], "caution": "The crystal's structure or ground state is in some doubt; see the notes after the results.", "values": {"band_gap_eV": 0.0, "gap_of_one_spin_eV": 5.12}, "structure": {"cell": {"a": 2.995, "b": 4.758, "c": 6.692, "alpha": 78.98, "beta": 87.16, "gamma": 69.77}, "sites": [["Mn", "1a", 0, 0, 0], ["O", "2i", 0.1639, 0.4347, 0.4544], ["F", "2i", 0.0623, 0.9374, 0.7495], ["F", "2i", 0.3612, 0.2679, 0.937]], "relaxed_in": "r²SCAN+rVV10", "starting_structure": "a calculated one from the Alexandria database"}, "ground_state": {"method": "r²SCAN+rVV10", "program": "dft", "energy_above_hull_meV_per_atom": 77, "band_gap_eV": 0.0, "magnetic_order": "ferromagnetic", "kind_of_order_is_decided_in_this_method": false}, "notes_on_the_results": {"notes": ["The bands touch, cross or nearly do, so any gap is under 0.05 eV.", "The band edges aren't followed once the gap has closed, so how far the bands overlap or have crossed is unknown.", "It is a half-metal in HSE06: the minority spin has a gap of 5.12 eV, with the Fermi level about 2.7 eV above the gap's lower edge.", "In r²SCAN+rVV10 it is a half-metal too.", "The remaining notes are on the crystal's structure and ground state.", "The magnetic order is undecided, since the lowest states are too close to rank with confidence.", "The crystal's O₂ or O₃ groups have unpaired electrons, which r²SCAN+rVV10 spreads into a band. The superoxides of K, Rb and Cs are really insulators (Kováčik et al., 2012, arXiv:1206.1423), and this crystal may well be one too."]}, "run_times": {"this_property": ["HSE06 single point with band energies (7 atoms, 180 k-points, bands at 9 k-points, spin-polarised): 41 s on 16 vCPUs (AMD EPYC).", "PBEsol+U single point, 2 runs (7 atoms, 30 k-points, spin-polarised): 7 to 9 s each on 4 vCPUs (AMD EPYC).", "PBEsol+U search for the lowest filling of the orbitals (7 atoms, 30 k-points, spin-polarised, light settings): 7 s on 4 vCPUs (AMD EPYC).", "HSE06 single point with band energies (7 atoms, 180 k-points, bands at 9 k-points, spin-polarised): 5.3 min on 16 vCPUs (AMD EPYC).", "Together these used 97 vCPU-minutes."]}}